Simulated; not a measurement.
{"formula": "Ba3Pu2O5S2", "space_group": "Cmcm", "property": "relaxed structure and formation energy", "method": {"name": "r²SCAN", "program": "dft", "known_error": "On compounds of Pa to Cm in our tests, with or without rVV10, it missed over 50 measured formation enthalpies by 0.07 to 0.08 eV per atom and 147 volumes by 2.2% on average."}, "notes": ["A learned potential took the relaxation's first steps, and DFT finished it. No distortion of lower symmetry was looked for, except any that an order of spins or orbitals brings, so the crystal may be unstable against one.", "In our tests the cohesive energies of Th to Cm missed by up to 1 eV per atom.", "The density takes Pu's mass number as 244.", "A label such as Ba1 counts that element's sites, in the structure's order.", "A partly filled 5f shell has several states in r²SCAN, and a calculation can end in one that is up to 0.1 eV per atom above the lowest, with another gap and another ranking of the magnetic orders. An order of the 5f electrons can distort a crystal far more here than it really does: in our tests it strained a cubic one by 3.5%.", "The moments on plutonium are the spins alone, without the orbital moment, which opposes the spin and is usually as large or larger. The real moments on plutonium, and their order, may be quite different, or they may vanish.", "Plutonium has no stable isotope, so this crystal is radioactive.", "r²SCAN can choose the wrong magnetic order, or give one to a crystal that really has none."], "caution": "Some of these results are doubtful; see the notes after them.", "values": {"formation_energy_eV_per_atom": -3.04, "cohesive_energy_eV_per_atom": 5.77, "band_gap_eV": 0.89, "gap_is_direct": false, "least_direct_gap_eV": 0.91, "density_g_per_cm3": 7.02, "volume_Å3_per_atom": 20.57, "magnetic_order": "ferromagnetic", "kind_of_order_is_decided_in_this_method": false, "net_moment_μB_per_formula_unit": 8.0, "dimensions_of_bonding": 3, "is_polar": false, "nearest_neighbours_Å": {"Pu–O": 2.19, "Ba–O": 2.78, "Pu–S": 2.78}, "neighbours": {"Ba1": "11 O at 2.78 to 3.28 Å [1 more O at 3.49 Å]", "Ba2": "4 O (2 at 2.99 and 2 at 3.53 Å) and 5 S at 3.14 to 3.18 Å", "Pu": "5 O (1 at 2.19, 2 at 2.22 and 2 at 2.24 Å) and 1 S at 2.78 Å [PuO₅S octahedron, angles 86 to 96°]", "O1": "2 Pu at 2.19 Å (160° apart) and 3 Ba (1 at 2.78 and 2 at 3.15 Å)", "O2": "2 Pu at 2.24 Å (164° apart) and 4 Ba (2 at 2.86 and 2 at 3.53 Å)", "O3": "2 Pu at 2.22 Å (167° apart) and 4 Ba (2 at 2.99 and 2 at 3.28 Å)", "S": "1 Pu at 2.78 Å and 5 Ba at 3.14 to 3.18 Å"}, "shortest_distances_of_other_pairs_Å": {"Ba–Pu": 3.78}}, "structure": {"cell": {"a": 25.238, "b": 6.267, "c": 6.243}, "sites": [["Ba", "4c", 0, 0.2444, 0.25], ["Ba", "8g", 0.1788, 0.272, 0.25], ["Pu", "8g", 0.0855, 0.749, 0.25], ["O", "4c", 0, 0.6877, 0.25], ["O", "8e", 0.0731, 0, 0], ["O", "8e", 0.4048, 0, 0], ["S", "8g", 0.1955, 0.7752, 0.25]], "relaxed_in": "r²SCAN", "before_relaxation": {"source": "a calculated one from the Alexandria database", "space_group": "I4/mmm", "cell": {"a": 4.436, "c": 25.343}, "sites": [["Ba", "2a", 0, 0, 0], ["Ba", "4e", 0, 0, 0.1783], ["Pu", "4e", 0, 0, 0.4141], ["O", "2b", 0, 0, 0.5], ["O", "8g", 0, 0.5, 0.0845], ["S", "4e", 0, 0, 0.3042]]}}, "notes_on_the_results": {"notes": ["Another state ties with parallel spins, which are shown by convention.", "The crystal's relaxation began in space group I4/mmm with 12 atoms in the primitive cell, and didn't keep that symmetry.", "Through its 11 O, Ba1 shares faces with 4 Ba and 6 Pu, edges with 2 Ba and 2 Pu, and corners with 10 Ba. Through its 4 O and 5 S, Ba2 shares faces with 5 Ba and 4 Pu, edges with 4 Ba, and corners with 8 Ba and 1 Pu. Through its 5 O and 1 S, Pu shares faces with 7 Ba, an edge with 1 Ba, and corners with 1 Ba and 5 Pu (Pu–O–Pu 160 to 167°).", "The formation energy is relative to bcc Ba, distorted δ-Pu (not its usual form, antiferromagnetic in r²SCAN, unlike the real metal), O₂ molecules and orthorhombic S₈.", "No energy above the hull was calculated in this method.", "The magnetic order is undecided, since the lowest states are too close to rank with confidence.", "The band gap is indirect, from the zone-boundary point k = (1, 0, 0) to Γ. At their nearest, the two edges' k-points lie 0.25 Å⁻¹ apart. Both edges of the gap belong to the majority spin. The least direct gap within one spin lies at the zone-boundary point k = (1, 0, 0). r²SCAN puts the filled 5f levels of plutonium too high and the empty ones too low, so the real gap may be much wider than r²SCAN's, as it was by 1.5 to 2 eV in our tests of three dioxides. Here k is in the reciprocal axes of the conventional cell.", "The f electrons can settle in several states here, and a plain start needn't reach the lowest. So after a first relaxation and search of the magnetic orders, the DFT code searched for it, on coarse settings and with no symmetry imposed. The r²SCAN structure and order were then found again, starting from that search's orbitals. A lower state may still exist, as in a larger cell. Each search of the orbitals was also tried with a negligible U, of 10⁻⁶ eV, which can change where it ends. The crystal isn't compared with competing phases, since their orbitals weren't searched in that way. The ground state wasn't run with spin–orbit coupling, since such a run can't be started from chosen orbitals here."]}, "run_times": {"relaxation_and_ground_state": ["The learned potential PET-OMat, first guess at the structure, which DFT may not use (12 atoms): 10 s on 4 vCPUs (AMD EPYC).", "r²SCAN single point, 35 runs (spin-polarised): from 43 s (12 atoms, 100 k-points, light settings) to 49 min (48 atoms, 30 k-points, light settings) on 4 vCPUs (Intel Xeon), summing to 6.1 h.", "r²SCAN single point, 6 runs (spin-polarised): from 18 s (24 atoms, 100 k-points, light settings) to 6.0 min (48 atoms, 36 k-points) on 16 vCPUs (Intel Xeon), summing to 8.5 min.", "r²SCAN single point (24 atoms, 48 k-points, spin-polarised): 8.8 min on 8 vCPUs (Intel Xeon).", "r²SCAN single point (96 atoms, 64 k-points, spin-polarised, light settings): 87 min on 32 vCPUs (Intel Xeon).", "r²SCAN relaxation (12 atoms, 100 k-points, spin-polarised, 6 steps): 37 s on 16 vCPUs (Intel Xeon).", "r²SCAN relaxation (24 atoms, 48 k-points, spin-polarised, 15 steps): 31 min on 4 vCPUs (Intel Xeon).", "r²SCAN search for the lowest filling of the orbitals, 2 runs (24 atoms, 9 k-points, spin-polarised, light settings): 55 s to 3.4 min each on 8 vCPUs (Intel Xeon).", "r²SCAN search for the lowest filling of the orbitals, 4 runs (9 k-points, spin-polarised, light settings): from 99 s (24 atoms) to 17 min (48 atoms) on 4 vCPUs (Intel Xeon), summing to 26 min.", "r²SCAN single point with band energies, 2 runs (24 atoms, 72 k-points, spin-polarised): 4.6 min (bands at 8 k-points) and 6.2 min (bands at 76 k-points) on 4 vCPUs (Intel Xeon).", "Together these used 80 vCPU-hours."]}}